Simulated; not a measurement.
{"property": "energy of a planar fault", "host": "CdS", "host_structure": "wurtzite", "fault": "inversion domain boundary of the type IDB* on (1 0 -1 0)", "condition": "−3% of normal strain", "series": ["The inversion domain boundary of the type IDB* on (1 0 -1 0) in wurtzite CdS, by normal strain"], "definition": "The energy is the excess over the perfect crystal, for each unit of the fault's area. The two elements change places across the boundary, and one side is shifted by c/2, so that as built no like atoms bond. The strain lies along the normal, with the plane's lattice held, and the crystal free to shear. Every functional's energy is at r²SCAN's constant normal stress, and counts the work done against that, which is most of the strain's effect, so their agreement on it says little.", "method": "r²SCAN, with plane waves and PAW, in a periodic cell of 64 atoms with no vacuum, and two boundaries in its 56 Å. Its structure was searched for in the unstrained neutral crystal. The learned potential PET-MAD relaxed 4 shaken starts, and 4 in cells doubled in the plane. r²SCAN relaxed the ideal structure, the potential's lowest and a shake of the best, with the atoms and the cell's third vector free. No atom was added or removed. The best was then shaken and relaxed again with the normal strain, so a quite different form that this favours would be missed. The plane waves faded out smoothly about a cutoff of 390 eV, with Gaussian smearing of 0.01 eV, and energies are taken to zero width. It was relaxed on 7×4×1 k-points, and its energy is on 11×7×1. The DFT code's search for lower electronic states ran on each final structure, and included magnetic ones. HSE06, PBEsol and LDA repeated it as single points on r²SCAN's structures, at 300, 300 and 300 eV. The structures were scaled by 0.991 for PBEsol and 0.979 for LDA, which brings the pure host to that functional's own volume. HSE06 took the coarser mesh, and its energies add r²SCAN's change from that to the finer one. TASK gave band edges alone. There is no spin–orbit coupling, and no vibration or temperature. Neighbours are listed out to 3.10 Å, or to 1.22 times the nearest one's distance if that is more.", "known_errors": "Boundaries of this sort haven't been checked against measurements. Cells half as long again moved 14 faults' energies by 1.2 mJ/m² (0.5%) on average, and at most by 9 (2.5%). A search with about three times the starts changed none of 19 boundaries drawn at random. The effect of strain or of carriers hasn't been checked against measurements.", "fault_energy_mJ_per_m2": {"r2SCAN": 130, "HSE06": 118, "PBEsol": 131, "LDA": 150}, "agreement": "The methods agree on the sign. They span 32, or 24% of their mean size.", "band_edges": {"about": "These are one-electron levels of the repeated cell, with no exciton. Each shift is from the perfect crystal's edge, aligned by the atoms' potentials midway between faults, and a narrowing over the gap means that the bands overlap. r²SCAN looked for the edges at the crystal's valleys and along lines of the plane's zone, and the other functionals took its best k-points, which are in the cell's first two reciprocal vectors. A share is a level's within 4 Å of a fault's middle, where 25% of the atoms lie. A level that the fault binds weakly or repels depends on the faults' spacing. A shift away from the gap comes from the repetition, and a lone fault has none. Against 12 measured falls of an exciton's energy at stacking faults, HSE06's narrowing had a median error of 23% (0.03 eV). It was within 15% for six of seven faults in 4H-SiC and 78% too large for the (4,1) fault, and 31 to 52% too small in GaN, ZnO and GaAs. Other boundaries' levels weren't checked. Cells half as long again moved five narrowings by 0.02 eV (14%) on average, and more than doubled 3C-SiC's, which is polar.", "HSE06": {"perfect_gap_eV": 2.188, "narrowing_eV": -0.022, "last_filled_level": {"shift_eV": 0.0, "share_near_a_fault": 0.28, "k_in_the_plane": [0.0, 0.0]}, "first_empty_level": {"shift_eV": 0.022, "share_near_a_fault": 0.22, "k_in_the_plane": [0.0, 0.0]}}, "r2SCAN": {"perfect_gap_eV": 1.63, "narrowing_eV": -0.023, "last_filled_level": {"shift_eV": -0.001, "share_near_a_fault": 0.28, "k_in_the_plane": [0.0, 0.0]}, "first_empty_level": {"shift_eV": 0.021, "share_near_a_fault": 0.23, "k_in_the_plane": [0.0, 0.0]}}, "TASK": {"perfect_gap_eV": 2.749, "narrowing_eV": -0.024, "last_filled_level": {"shift_eV": 0.004, "share_near_a_fault": 0.29, "k_in_the_plane": [0.0, 0.0]}, "first_empty_level": {"shift_eV": 0.027, "share_near_a_fault": 0.21, "k_in_the_plane": [0.0, 0.0]}}, "agreement_on_the_narrowing": "The methods agree on the sign. They span 0.002, or 9% of their mean size."}, "at_the_fault_r2SCAN": {"energy_for_each_cell_of_the_plane_meV": 228.0, "area_of_that_cell_ang2": 28.17, "on_the_coarser_mesh_mJ_per_m2": 130, "expansion_along_the_normal_ang": 0.1, "nearest_inequivalent_atoms": [{"element": "Cd", "height_ang": -4.73, "neighbours_ang": "4 S at 2.520", "bader_charge_e": 0.94}, {"element": "S", "height_ang": -4.73, "neighbours_ang": "3 Cd at 2.520, 1 Cd at 2.526", "bader_charge_e": -0.94}, {"element": "S", "height_ang": -2.37, "neighbours_ang": "2 Cd at 2.498, 2 Cd at 2.522", "bader_charge_e": -0.94}, {"element": "Cd", "height_ang": -2.35, "neighbours_ang": "2 S at 2.500, 2 S at 2.524", "bader_charge_e": 0.95}, {"element": "Cd", "height_ang": -1.29, "neighbours_ang": "2 S at 2.498, 1 S at 2.533, 1 S at 2.566", "bader_charge_e": 0.94}, {"element": "S", "height_ang": -1.24, "neighbours_ang": "2 Cd at 2.500, 1 Cd at 2.533, 1 Cd at 2.566", "bader_charge_e": -0.95}]}, "perfect_crystal_r2SCAN": {"space_group": "P6_3mc (186)", "unstrained_cell_to_which_the_indices_refer": {"a_ang": 4.164, "b_ang": 4.164, "c_ang": 6.765, "alpha": 90.0, "beta": 90.0, "gamma": 120.0}, "bulk_modulus_at_fixed_shape_and_sites_GPa": 60, "unstrained_gap_eV": 1.64, "stress_xx_yy_zz_GPa_tension_positive": [-1.7, -1.5, -2.6], "atoms": [{"element": "Cd", "neighbours_ang": "3 S at 2.519, 1 S at 2.525", "bader_charge_e": 0.94}, {"element": "S", "neighbours_ang": "3 Cd at 2.519, 1 Cd at 2.525", "bader_charge_e": -0.94}]}, "structure_r2SCAN": {"space_group": "Pbam (55)", "cell_ang": [[4.164, 0.0, 0.0], [0.0, 6.765, 0.0], [0.0, 0.0, 56.165]], "atoms_ang": ["Cd 0.000 -0.109 1.071", "S 0.000 4.132 1.103", "Cd 2.082 3.273 2.233", "S 2.082 0.749 2.203", "Cd 2.082 -0.108 4.571", "S 2.082 4.132 4.600", "Cd 0.000 3.273 5.728", "S 0.000 0.748 5.704", "Cd 0.000 -0.106 8.075", "S 0.000 4.133 8.094", "Cd 2.082 3.266 9.213", "S 2.082 0.746 9.210", "Cd 2.082 -0.094 11.592", "S 2.082 4.148 11.576", "Cd 0.000 3.292 12.658", "S 0.000 0.726 12.706", "S 0.000 3.493 15.182", "Cd 0.000 0.927 15.231", "S 2.082 0.071 16.313", "Cd 2.082 4.313 16.296", "S 2.082 3.473 18.679", "Cd 2.082 0.953 18.676", "S 0.000 0.085 19.795", "Cd 0.000 4.325 19.814", "S 0.000 3.471 22.185", "Cd 0.000 0.946 22.161", "S 2.082 0.087 23.289", "Cd 2.082 4.327 23.318", "S 2.082 3.470 25.686", "Cd 2.082 0.946 25.656", "S 0.000 0.087 26.786", "Cd 0.000 4.328 26.818", "S 0.000 3.470 29.185", "Cd 0.000 0.945 29.153", "S 2.082 0.088 30.285", "Cd 2.082 4.328 30.316", "S 2.082 3.469 32.682", "Cd 2.082 0.944 32.653", "S 0.000 0.088 33.787", "Cd 0.000 4.329 33.811", "S 0.000 3.468 36.177", "Cd 0.000 0.942 36.158", "S 2.082 0.091 37.293", "Cd 2.082 4.335 37.296", "S 2.082 3.453 39.659", "Cd 2.082 0.931 39.675", "S 0.000 0.111 40.789", "Cd 0.000 4.310 40.740", "Cd 0.000 -0.091 43.314", "S 0.000 4.108 43.265", "Cd 2.082 3.288 44.379", "S 2.082 0.766 44.395", "Cd 2.082 -0.116 46.758", "S 2.082 4.128 46.761", "Cd 0.000 3.277 47.897", "S 0.000 0.751 47.878", "Cd 0.000 -0.110 50.244", "S 0.000 4.131 50.267", "Cd 2.082 3.275 51.401", "S 2.082 0.750 51.372", "Cd 2.082 -0.109 53.738", "S 2.082 4.131 53.769", "Cd 0.000 3.274 54.901", "S 0.000 0.749 54.869"]}, "run_times": ["r²SCAN relaxation of the perfect crystal, in the DFT code (4 atoms): 13 s on 8 vCPUs (AMD EPYC).", "a search of a boundary's structures on the learned potential PET-MAD (64 atoms): 41 s on 16 vCPUs (AMD EPYC).", "r²SCAN relaxation of a fault, with single points of it and of the perfect crystal, in the DFT code (64 atoms): 1,044 s on 16 vCPUs (AMD EPYC).", "r²SCAN relaxation of a fault under its strain or carriers, with single points of it and of the perfect crystal, in the DFT code (64 atoms): 1,059 s on 16 vCPUs (Intel Xeon).", "HSE06 single points on r²SCAN's structures, in the DFT code (64 atoms): 2,166 s on 16 vCPUs (Intel Xeon).", "PBEsol search for the perfect crystal's volume, in the DFT code (4 atoms): 5 s on 8 vCPUs (AMD EPYC).", "PBEsol single points on r²SCAN's structures, in the DFT code (64 atoms): 393 s on 16 vCPUs (Intel Xeon).", "LDA search for the perfect crystal's volume, in the DFT code (4 atoms): 4 s on 8 vCPUs (AMD EPYC).", "LDA single points on r²SCAN's structures, in the DFT code (64 atoms): 152 s on 16 vCPUs (Intel Xeon).", "TASK single points on r²SCAN's structures, in the DFT code (64 atoms): 502 s on 16 vCPUs (Intel Xeon)."]}